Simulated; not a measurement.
{"formula": "Lu2O3", "space_group": "C2/m", "property": "refractive index and optical absorption", "method": {"name": "r²SCAN by independent particles, moved to HSE06's gap, without excitons, local fields, phonons or spin–orbit coupling", "program": "dft", "known_error": "In our tests on 54 crystals with direct gaps over 1.2 eV, it missed the refractive index measured below the gap by 3% on average, while Abbe numbers were about a quarter too high, and absorption near the edge was often only half the measured."}, "notes": ["r²SCAN puts lutetium's filled 4f level too high, so it may form the valence top here or mix into it, where a real crystal's doesn't.", "The remaining notes are on the crystal's structure and ground state.", "The gap in r²SCAN is typically 20 to 30% too narrow, by our tests."], "caution": "The crystal's structure or ground state is in some doubt; see the notes after the results.", "structure": {"cell": {"a": 13.755, "b": 3.387, "c": 8.413, "beta": 100.39}, "sites": [["Lu", "4i", 0.1352, 0, 0.4867], ["Lu", "4i", 0.1914, 0, 0.1374], ["Lu", "4i", 0.4678, 0, 0.1853], ["O", "2a", 0, 0, 0], ["O", "4i", 0.0305, 0, 0.657], ["O", "4i", 0.292, 0, 0.3779], ["O", "4i", 0.3257, 0, 0.0323], ["O", "4i", 0.3727, 0, 0.7194]], "relaxed_in": "r²SCAN", "starting_structure": "a calculated one from the Materials Project"}, "values": {"refractive_index_at_long_wavelengths": 2.0, "electronic_permittivity": 3.98, "refractive_index_at_589_nm": 2.02, "refractive_index_at_589_nm_by_polarisation": {"at 5° from a": 2.0, "nearly perpendicular to the ab plane": 2.04, "along b": 2.04}, "birefringence_at_long_wavelengths": 0.041, "birefringence_at_589_nm": 0.043, "abbe_number": 49, "onset_of_direct_absorption_at_1_per_μm_eV": 5.81, "onset_above_band_gap_eV": 0.1, "onset_of_direct_absorption_at_10_per_μm_eV": 6.41, "direct_absorption_at_589_nm_per_μm": 0, "efficiency_of_an_ideal_solar_cell_0.5_μm_thick_by_direct_absorption_percent": 0.0}, "measured": ["Measured on Lu2O3 (Ia-3): electronic permittivity 4.", "Measured: refractive index 1.99 (B, at 589 nm).", "Measured: refractive index 1.99 (B-type, at 589 nm, only one index listed)."], "ground_state": {"method": "r²SCAN", "program": "dft", "energy_above_hull_meV_per_atom": 43, "magnetic_order": "none"}, "notes_on_the_results": {"notes": ["Every transition is moved up by 1.16 eV, which makes the least direct gap 5.74 eV, as in HSE06. The band gap in HSE06 is 5.72 eV, and without phonons nothing is absorbed between the two.", "The transition across r²SCAN's least direct gap, at Γ, is weak: its Kane energy 2|p|²/m is 0.90 eV, as a mean over polarisations. The first transition at that point whose mean Kane energy is 1 eV or more lies 0.06 eV higher.", "Some polarisation reaches 1 per μm at 5.78 eV, and at 6.04 eV all of them do, a spread of 0.26 eV. The first polarisation lies at 6° from a and the last along b, 90° apart.", "Up to 13 eV, the mean ε₂, smoothed, has a peak of 5.8 at 10.4 eV.", "The onsets share the error of HSE06's gap. In our tests on crystals other than halides to which it gave 4 to 6 eV, HSE06 missed 14 measured band gaps by 0.4 eV on average, nearly always too narrow, and 28 edges of absorption by as much, either way.", "The remaining notes are on the crystal's structure and ground state.", "The crystal lies 43 meV per atom above another structure of this formula, a measured one (COD 1537844) in space group Ia-3."]}, "run_times": {"this_property": ["HSE06 single point with band energies (15 atoms, 36 k-points, bands at 3 k-points): 17 s on 16 vCPUs (AMD EPYC).", "r²SCAN single point with independent-particle optics, 2 runs (15 atoms, 108 k-points): 52 s (1 k-point for the optics, 58 empty bands) and 15 min (73 empty bands) on 4 vCPUs (AMD EPYC).", "Together these used 67 vCPU-minutes."]}}